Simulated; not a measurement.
{"formula": "BaPb2Br6", "space_group": "P-31m", "property": "refractive index and optical absorption", "method": {"name": "r²SCAN with spin–orbit coupling, by independent particles, with the shift that would give HSE06's gap without the coupling, and without excitons, local fields or phonons", "program": "dft", "known_error": "In our tests it missed 15 measured gaps of compounds of Tl, Pb or Bi by 0.4 eV on average, mostly too low, and eight refractive indices were 4% too high."}, "notes": ["Each transition is smeared by 0.1 eV, which limits how well an onset is placed.", "If this is a halide perovskite, its gap with the coupling is far too narrow: in our tests by 0.5 eV with germanium, and in static cubic cells by 1.1 to 2.1 with tin and 1.5 with lead.", "The remaining notes are on the crystal's structure and ground state.", "Without spin–orbit coupling, the gap in r²SCAN+rVV10 of a halide of Tl or Pb is typically about 10% too narrow.", "With spin–orbit coupling a gap in r²SCAN+rVV10 is usually too narrow, so it needn't be nearer the real one than the gap without."], "values": {"refractive_index_at_long_wavelengths": 2.03, "electronic_permittivity": 4.11, "refractive_index_at_589_nm": 2.13, "refractive_index_at_589_nm_by_polarisation": {"across c": 2.14, "along c": 2.11}, "birefringence_at_long_wavelengths": 0.025, "birefringence_at_589_nm": 0.03, "abbe_number": 13, "onset_of_direct_absorption_at_1_per_μm_eV": 3.55, "onset_above_band_gap_eV": 0.21, "onset_of_direct_absorption_at_10_per_μm_eV": 3.82, "direct_absorption_at_589_nm_per_μm": 0, "efficiency_of_an_ideal_solar_cell_0.5_μm_thick_by_direct_absorption_percent": 1.1}, "structure": {"cell": {"a": 7.66, "c": 6.871}, "sites": [["Ba", "1a", 0, 0, 0], ["Pb", "2d", "1/3", "2/3", 0.5], ["Br", "6k", 0.3551, 0, 0.2483]], "relaxed_in": "r²SCAN+rVV10", "starting_structure": "a calculated one, made by putting other elements into a structure from the Materials Project or the Crystallography Open Database and relaxing it with the learned potential PET-OMat"}, "ground_state": {"method": "r²SCAN+rVV10", "program": "dft", "energy_above_hull_meV_per_atom": 76, "magnetic_order": "none"}, "notes_on_the_results": {"notes": ["Every transition is moved up by 0.40 eV, which without the coupling would make the least direct gap 4.07 eV, as in HSE06. The coupling narrows r²SCAN's least direct gap by 0.73 eV, to 2.94 eV, which the shift makes 3.34 eV. It narrows r²SCAN's band gap by 0.73 eV, and the same change turns the 4.07 eV in HSE06 into 3.34 eV.", "The polarisations' onsets lie close together: their spread, from where one reaches 1 per μm to where all do, is 0.01 eV.", "Up to 10 eV, the mean ε₂, smoothed by 0.1 eV, has peaks of 4.0 at 4.2 eV, 5.5 at 5.3 eV and 5.4 at 5.9 eV.", "Without the coupling, by the same functional and shift, absorption would reach 1 per μm at 4.41 eV, which is 0.34 eV above its band gap of 4.07 eV; the spread between polarisations would be 0.23 eV; the index at 589 nm would be 2.06; the Abbe number would be 17.9; a film's efficiency would be 0.0%."]}, "run_times": {"this_property": ["r²SCAN single point, 2 runs (9 atoms): 4 s (36 k-points) and 6 s (150 k-points) on 4 vCPUs (AMD EPYC).", "r²SCAN single point with band energies, 2 runs (9 atoms, 36 k-points): 4 s (bands at 3 k-points) and 8 s (bands at 38 k-points) on 4 vCPUs (AMD EPYC).", "HSE06 single point with band energies (9 atoms, 3×3×3 k-mesh, bands at 4 k-points): 28 s on 16 vCPUs (Intel Xeon).", "r²SCAN+SOC single point with band energies (9 atoms, 36 k-points, with a search for the band edges over many further k-points): 6 s on 16 vCPUs (AMD EPYC).", "r²SCAN+SOC single point with independent-particle optics (9 atoms, 4×4×4 k-mesh, 16×16×16 k-mesh for the optics, 208 bands): 4.7 min on 16 vCPUs (AMD EPYC).", "r²SCAN single point with independent-particle optics (9 atoms, 4×4×4 k-mesh, 16×16×16 k-mesh for the optics, 104 bands): 71 s on 16 vCPUs (Intel Xeon).", "r²SCAN single point with independent-particle optics (9 atoms, 4×4×4 k-mesh, 104 bands, k·p interpolation between the k-points): 36 s on 4 vCPUs (AMD EPYC).", "Together these used 1.8 vCPU-hours."]}}